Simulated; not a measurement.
{"formula": "AgAuP3", "space_group": "C2/m", "property": "surface energy and band edges", "of": {"face": "(1 1 1)", "termination": "half a plane of Ag, with P at 0.69 Å beneath it as cut"}, "method": {"name": "r²SCAN on a slab, with HSE06 for the band edges that are marked so", "program": "dft", "known_error": "In our tests on ten faces, ionisation energies were on average 0.4 eV off in HSE06 and 0.8 in r²SCAN, and up to 1.1 and 1.7 too low (MgO), and seven faces' affinities 0.3 and 0.4 eV off on average, and up to 0.9 and 1.2; the surface energy is untested."}, "notes": ["The cut leaves half of one plane on each side, and a face that ends in a whole plane can have very different values.", "The cut breaks 3.1 P–P (2.19 Å) and 1.6 Ag–P (2.41 Å) bonds per nm², besides 6.2 Au–P (3.12 Å) and 1.6 Ag–Ag (2.91 Å) contacts, for the two new faces together.", "The slab is bare and stoichiometric. A learned potential (PET-OMat) chose its cut and starting positions, from which r²SCAN relaxed it, with its middle held. A reconstruction may have been missed.", "The values leave out spin–orbit coupling."], "caution": "Some of these results are doubtful; see the notes after them.", "values": {"surface_energy_J_per_m2": 0.59, "ionisation_energy_eV": 4.89, "electron_affinity_eV": 4.67, "ionisation_energy_hse06_eV": 5.14, "electron_affinity_hse06_eV": 4.55, "gap_at_face_eV": 0.22, "tensile_surface_stress_averaged_over_directions_N_per_m": 0.5, "outer_atoms_move_out_from_slab_middle_A": {"Ag": -0.93}}, "structure": {"cell": {"a": 5.829, "b": 14.81, "c": 4.727, "beta": 106.85}, "sites": [["Ag", "4e", 0.25, 0.25, 0], ["Au", "4h", 0, 0.1096, 0.5], ["P", "4i", 0.3171, 0, 0.0335], ["P", "8j", 0.1671, 0.3802, 0.681]], "relaxed_in": "r²SCAN", "starting_structure": "a calculated one, made by putting other elements into a structure from the Materials Project or the Crystallography Open Database and relaxing it with the learned potential PET-OMat", "slab": {"atoms": 120, "thickness_A": 18.2, "surface_cell": {"a": 8.5, "b": 15.55, "gamma": 76.7}}}, "ground_state": {"method": "r²SCAN", "program": "dft", "energy_above_hull_meV_per_atom": 7, "magnetic_order": "none"}, "notes_on_the_results": {"notes": ["Relaxing moves Ag atoms by up to 1.2 Å, so the values are of a face that has rearranged, and may no longer end as it was cut.", "Another cut of this face gives 0.62 J/m², as the mean of its two sides.", "The remaining notes are on the crystal's structure and ground state.", "The crystal lies 7 meV per atom above another structure of this formula, one from our own calculations in space group C2/m too but with its atoms arranged differently.", "In r²SCAN, a gap as narrow as this crystal's is often half the real one, or less."]}, "run_times": {"this_property": ["The learned potential PET-OMat, first guess at the structure, which DFT may not use (10 atoms): 12 s on 4 vCPUs (AMD EPYC).", "The learned potential PET-OMat, screening and relaxations of candidate slabs, 3 runs (at most 128 atoms): from 1.8 min (1 face) to 6.8 min (13 faces) on 16 vCPUs (AMD EPYC), summing to 11 min.", "r²SCAN single point, 17 runs: from 12 s (20 atoms, 96 k-points) to 2.9 min (60 atoms, 49 k-points, cell with vacuum) on 16 vCPUs (AMD EPYC), summing to 19 min.", "r²SCAN single point, 5 runs: from 13 s (10 atoms, 150 k-points) to 47 s (20 atoms, 30 k-points, cell with vacuum) on 4 vCPUs (AMD EPYC), summing to 1.9 min.", "r²SCAN relaxation in a fixed cell, 10 runs (cell with vacuum): from 26 s (30 atoms, 16 k-points, 6 steps) to 2.8 min (120 atoms, 6 k-points, 7 steps) on 16 vCPUs (AMD EPYC), summing to 13 min.", "r²SCAN single point with band energies, 3 runs (cell with vacuum): from 58 s (30 atoms, 30 k-points, bands at 38 k-points) to 4.4 min (120 atoms, 8 k-points, bands at 17 k-points) on 16 vCPUs (AMD EPYC), summing to 8.6 min.", "r²SCAN single point with band energies, 2 runs (10 atoms, 90 k-points, bands at 1 k-point): 9 s each on 4 vCPUs (AMD EPYC).", "HSE06 single point with band energies (10 atoms, 90 k-points, bands at 5 k-points): 32 s on 16 vCPUs (AMD EPYC).", "HSE06 single point, 4 runs (cell with vacuum): from 38 s (20 atoms, 12 k-points) to 5.3 min (80 atoms, 4 k-points) on 16 vCPUs (AMD EPYC), summing to 11 min.", "Together these used 17 vCPU-hours.", "These runs were for 5 cuts of its faces together."]}}